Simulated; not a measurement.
{"formula": "Ca5PdZn4", "space_group": "P4/mmm", "property": "orbital make-up of the electronic states", "method": {"name": "r²SCAN, with Löwdin's projections of the states", "program": "our DFT code", "known_error": "In our tests on 61 crystals, our DFT code and VASP agreed within 0.05 eV on a centre and 1 point on a share nine times in ten, but another choice of orbitals often changes a share by 10 to 60% of itself, and typically moves a centre by 0.1 eV, or by 0.3 for an early metal's d and 0.7 for a metal's p."}, "notes": ["Our DFT code projects the states on free atoms' orbitals, made orthogonal by Löwdin's method, and our own script averages over energy, so counts and shares are approximate.", "A shell's centre is the mean energy of the middle 80% of its filled states, over all its element's atoms, and its marks are the means around their 10% and 90% points. Its count includes its share of the bonds, so a formally empty shell has one too.", "In our tests against measurement (in arXiv:1505.05245 and arXiv:2007.11150), r²SCAN put the d states of Zn and Cd 1.6 to 3.2 eV too high.", "Energies are from the Fermi level, and states are counted down to −12 eV, or −17 for Zn 3d. A shell may have gaps between its marks, so its centre is a mean and needn't be a level. Weight in a distant band can pull a mark far out, and the centre too.", "Densities of states are of both spins, and are converged to about 5%, except beside narrow peaks and in dips. Those at the Fermi level are averaged over about 0.1 eV, so beside a steep edge they take in its tail.", "The empty d shell of Ca is projected on for the shares, and not for the counts.", "The d shell of Ca is wide enough to take in part of the neighbours' states, so its weight at the Fermi level can be too high."], "caution": "Some of these results are doubtful; see the notes after them.", "structure": {"cell": {"a": 3.632, "c": 17.954}, "sites": [["Ca", "1a", 0, 0, 0], ["Ca", "2g", 0, 0, 0.2036], ["Ca", "2g", 0, 0, 0.4064], ["Pd", "1d", 0.5, 0.5, 0.5], ["Zn", "2h", 0.5, 0.5, 0.1004], ["Zn", "2h", 0.5, 0.5, 0.3074]], "relaxed_in": "r²SCAN", "starting_structure": "a calculated one from the Alexandria database"}, "values": {"filled_shells": {"Pd 4d": {"electrons_per_atom": 9.7, "centre_eV": -2.78, "lower_mark_eV": -3.3, "upper_mark_eV": -2.2}, "Zn 3d": {"electrons_per_atom": 10.0, "centre_eV": -7.19, "lower_mark_eV": -7.3, "upper_mark_eV": -7.1}}, "states_at_the_fermi_level_per_eV_per_atom": 0.5, "mean_states_per_eV_per_atom_in_ranges_from_the_fermi_level": {"−1.5 to 0 eV": 0.51, "−0.3 to 0 eV": 0.62, "0 to 0.3 eV": 0.54, "0 to 1.5 eV": 0.51}, "shares_at_the_fermi_level_percent": {"Ca 3d": 51, "Pd 4d": 1, "the rest": 47}, "states_at_the_fermi_level_per_eV_per_atom_of_its_element": {"Ca 3d": 0.51, "Pd 4d": 0.06, "Zn 3d": 0.005}}, "ground_state": {"method": "r²SCAN", "program": "our DFT code", "energy_above_hull_meV_per_atom": 50, "magnetic_order": "none"}, "notes_on_the_results": {"notes": ["Within 1.5 eV of the Fermi level the density of states, per eV and atom and averaged over about 0.1 eV, is highest (0.73) at −0.60 eV. Within 1.5 eV of the Fermi level it is lowest (0.23) at the lower end of that range.", "The rest of the states lies in shells that aren't named, such as most elements' outer s, or in no orbital, as between the atoms. At the Fermi level it is so large that the named shells are a poor description. Most metals' empty p shells aren't projected on, so their neighbours' counts and shares take in part of that weight."]}, "run_times": {"this_property": ["Our DFT code, r²SCAN single point with density of states, 2 runs (10 atoms, 300 k-points, 1,296-point k-mesh for the density of states): 18 s each on 16 vCPUs (AMD EPYC).", "Of these, the runs added for the analysis of the shells (methods run: r²SCAN) used 4.8 vCPU-minutes.", "Of these, the runs added for the analysis of the Fermi level (methods run: r²SCAN) used 4.8 vCPU-minutes.", "A calculation may also rest on runs that weren't added for it."]}}